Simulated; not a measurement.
{"formula": "Ba6PtN", "space_group": "P-31m", "property": "relaxed structure and formation energy", "method": {"name": "r²SCAN+rVV10", "program": "our DFT code", "known_error": "On crystals of molecules or chains in our tests, it missed measured formation enthalpies by 0.07 eV per atom and volumes by 3% on average. Its competing phases and elements may have used any of our builds. Put on one zero, their energies agreed within 0.13 meV per atom in nine of ten, but about one magnetic run in fifty ended in another state."}, "notes": ["A learned potential took the relaxation's first steps, and DFT finished it. No distortion of lower symmetry was looked for, except any that an order of spins or orbitals brings, so the crystal may be unstable against one.", "The values with spin–orbit coupling rest on a further run, with no atom moved and the spins started along c. All the others leave it out. In our tests on six compounds, our DFT code and VASP differed by 0.01 eV per atom on average in the coupling's effect on the formation energy.", "The hull is built from a list of measured and predicted phases of these elements, in the same method. Most of those were relaxed by a learned potential and then loosely by DFT, which in a few left the potential's cell as it was.", "In our tests the cohesive energies of 22 transition metals missed by 0.4 eV per atom on average, and a compound carries its elements' errors in proportion.", "The states at the Fermi level are averaged over about 0.1 eV.", "The formation energy is relative to bcc Ba, fcc Pt and N₂ molecules.", "Our list of phases has no other structure of this formula, so none was compared."], "caution": "Some of these results are doubtful; see the notes after them.", "values": {"formation_energy_eV_per_atom": -0.431, "energy_above_hull_meV_per_atom": 76, "cohesive_energy_eV_per_atom": 3.47, "band_gap_eV": 0.0, "states_at_fermi_level_per_eV_per_atom": 0.59, "unenhanced_sommerfeld_coefficient_mJ_per_K2_per_mol_of_atoms": 1.38, "density_g_per_cm3": 4.35, "volume_Å3_per_atom": 49.25, "magnetic_order": "ferromagnetic", "kind_of_order_is_decided_in_this_method": false, "net_moment_μB_per_formula_unit": 1.33, "formation_energy_with_spin_orbit_eV_per_atom": -0.413, "band_gap_with_spin_orbit_eV": 0.0, "states_at_fermi_level_with_spin_orbit_per_eV_per_atom": 0.66, "dimensions_of_bonding": 1, "is_polar": false, "nearest_neighbours_Å": {"Ba–N": 2.78, "Ba–Pt": 3.05}, "neighbours": {"Ba": "1 N at 2.78 Å and 1 Pt at 3.05 Å (N–Ba–Pt 80°)", "Pt": "6 Ba at 3.05 Å [octahedron, angles 79 to 101°]", "N": "6 Ba at 2.78 Å [NBa₆ octahedron]"}, "shortest_distances_of_other_pairs_Å": {"Ba–Ba": 3.86}, "lowest_mixture_of_other_formulas": [{"formula": "Ba3N", "space_group": "P6_3/mcm", "share_of_atoms": 0.5, "formation_energy_eV_per_atom": -0.48, "structure_is_from": "the Materials Project"}, {"formula": "Ba3Pt", "space_group": "R-3", "share_of_atoms": 0.5, "formation_energy_eV_per_atom": -0.534, "structure_is_from": "our own calculations"}], "energy_above_that_mixture_meV_per_atom": 76}, "structure": {"cell": {"a": 7.806, "c": 7.465}, "sites": [["Ba", "6k", 0.2856, 0, 0.278], ["Pt", "1a", 0, 0, 0], ["N", "1b", 0, 0, 0.5]], "relaxed_in": "r²SCAN+rVV10", "before_relaxation": {"source": "a calculated one from the Alexandria database", "space_group": "P-31m", "cell": {"a": 7.812, "c": 7.623}, "sites": [["Ba", "6k", 0.2897, 0, 0.277], ["Pt", "1a", 0, 0, 0], ["N", "1b", 0, 0, 0.5]]}}, "notes_on_the_results": {"notes": ["The strongest bonds, judged by their lengths, form chains, and the shortest contact between those is Ba–Ba at 4.71 Å.", "The magnetic order is undecided, since a rougher run with opposed spins, which are slight within the atomic spheres, ended near or below parallel spins and wasn't followed up. DFT often gives a metal weak moments that the real one lacks, so this one's may not be real."]}, "run_times": {"relaxation_and_ground_state": ["The learned potential PET-MAD, first guess at the structure, which DFT may not use (8 atoms): 14 s on 4 vCPUs (Intel Xeon).", "Our DFT code, r²SCAN+rVV10 single point, 5 runs (8 atoms): from 18 s (96 k-points, light settings) to 2.4 min (96 k-points, spin-polarised, light settings) on 4 vCPUs (Intel Xeon), summing to 4.8 min.", "Our DFT code, r²SCAN+rVV10 single point, 4 runs (spin-polarised, light settings): from 17 s to 44 s (both of those: 16 atoms, 48 k-points) on 16 vCPUs (Intel Xeon), summing to 1.9 min.", "Our DFT code, r²SCAN+rVV10 relaxation, 4 runs (8 atoms): from 9 s (7×7×7 k-mesh, 5 steps) to 38 s (7×7×7 k-mesh, spin-polarised, 4 steps) on 16 vCPUs, summing to 81 s.", "Our DFT code, r²SCAN+rVV10 single point with band energies (8 atoms, 7×7×7 k-mesh, bands at 106 k-points, spin-polarised): 71 s on 16 vCPUs (Intel Xeon).", "Our DFT code, r²SCAN+rVV10 single point with density of states (8 atoms, 4×4×4 k-mesh, 8×8×8 k-mesh for the density of states, spin-polarised): 26 s on 16 vCPUs (Intel Xeon).", "Our DFT code, r²SCAN+rVV10+SOC single point with density of states (8 atoms, 4×4×4 k-mesh, 8×8×8 k-mesh for the density of states): 70 s on 16 vCPUs (Intel Xeon).", "Together these used 2.0 vCPU-hours."]}}